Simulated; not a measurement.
{"formula": "UTaN2", "space_group": "Pnma", "property": "orbital make-up of the electronic states", "method": {"name": "r²SCAN, with Löwdin's projections of the states", "program": "our DFT code", "known_error": "In our tests on 61 crystals, our DFT code and VASP agreed within 0.05 eV on a centre and 1 point on a share nine times in ten, but another choice of orbitals often changes a share by 10 to 60% of itself, and typically moves a centre by 0.1 eV, or by 0.3 for an early metal's d and 0.7 for a metal's p."}, "notes": ["Our DFT code projects the states on free atoms' orbitals, made orthogonal by Löwdin's method, and our own script averages over energy, so counts and shares are approximate.", "A shell's centre is the mean energy of the middle 80% of its filled states, over all its element's atoms, and its marks are the means around their 10% and 90% points. Its count includes its share of the bonds, so a formally empty shell has one too.", "What a shell has below the lowest energy that is counted, as in the 2s bands of N, O and F, is left out, so its count can be short.", "Energies are from the Fermi level, and states are counted down to −12 eV. A shell may have gaps between its marks, so its centre is a mean and needn't be a level. Weight in a distant band can pull a mark far out, and the centre too.", "In reality the 5f states of U are much changed by spin–orbit coupling and by correlation, which are left out, so their figures are only a rough guide.", "Densities of states are of both spins, and are converged to about 5%, except beside narrow peaks and in dips. Those at the Fermi level are averaged over about 0.1 eV, so beside a steep edge they take in its tail.", "The rest of the states lies in shells that aren't named, such as most elements' outer s, or in no orbital, as between the atoms. Most metals' empty p shells aren't projected on, so their neighbours' counts and shares take in part of that weight.", "The d shell of U is wide enough to take in part of the neighbours' states, so its weight in the filled states and at the Fermi level can be too high.", "These states are calculated without spin–orbit coupling, which would split Ta 5d.", "The remaining notes are on the crystal's structure and ground state.", "A partly filled 5f shell has several states in r²SCAN, and a calculation can end in one that is up to 0.1 eV per atom above the lowest, with another gap and another ranking of the magnetic orders. In our tests, r²SCAN's volumes for metals with moments on uranium ran from 4% too small to 7% too large. In our tests against measurement, r²SCAN bound U₂N₃ too strongly, by 0.12 to 0.15 eV per atom, though it had UN's formation energy right.", "DFT can miss strong correlation in the 5f bands of uranium, so the real states at the Fermi level may be quite different.", "r²SCAN can give a metal moments that are too large, or that the real one lacks, and can choose the wrong order."], "caution": "The crystal's structure or ground state is in some doubt; see the notes after the results.", "structure": {"cell": {"a": 5.702, "b": 3.237, "c": 10.978}, "sites": [["U", "4c", 0.0777, 0.25, 0.1425], ["Ta", "4c", 0.4302, 0.25, 0.8967], ["N", "4c", 0.1672, 0.25, 0.7557], ["N", "4c", 0.257, 0.25, 0.4928]], "relaxed_in": "r²SCAN", "starting_structure": "a calculated one from the Materials Project"}, "values": {"filled_shells": {"U 6d": {"electrons_per_atom": 2.0, "centre_eV": -4.34, "lower_mark_eV": -7.0, "upper_mark_eV": -1.1}, "U 5f": {"electrons_per_atom": 2.9, "centre_eV": -1.28, "lower_mark_eV": -4.7, "upper_mark_eV": -0.2}, "Ta 5d": {"electrons_per_atom": 3.3, "centre_eV": -3.58, "lower_mark_eV": -6.6, "upper_mark_eV": -0.7}, "N 2p": {"electrons_per_atom": 3.9, "centre_eV": -5.14, "lower_mark_eV": -6.9, "upper_mark_eV": -3.4}}, "states_at_the_fermi_level_per_eV_per_atom": 0.43, "mean_states_per_eV_per_atom_in_ranges_from_the_fermi_level": {"−1.5 to 0 eV": 0.57, "−0.3 to 0 eV": 0.48, "0 to 0.3 eV": 0.64, "0 to 1.5 eV": 1.1}, "shares_at_the_fermi_level_percent": {"U 5f": 64, "Ta 5d": 19, "U 6d": 8, "N 2p": 6, "the rest": 2}, "states_at_the_fermi_level_per_eV_per_atom_of_its_element": {"U 6d": 0.13, "U 5f": 1.1, "Ta 5d": 0.33, "N 2p": 0.054}}, "ground_state": {"method": "r²SCAN", "program": "our DFT code", "energy_above_hull_meV_per_atom": 0, "magnetic_order": "antiferromagnetic"}, "notes_on_the_results": {"notes": ["Within 1.5 eV of the Fermi level the density of states, per eV and atom and averaged over about 0.1 eV, is highest (1.70) at the upper end of that range. Within 1.5 eV of the Fermi level it is lowest (0.33) at −1.45 eV.", "The remaining notes are on the crystal's structure and ground state.", "The ground state's moments on uranium are the spins alone, without the orbital moments that spin–orbit coupling brings. The real moments on uranium, and their order, may be quite different, and in many such metals they vanish."]}, "run_times": {"this_property": ["Our DFT code, r²SCAN single point with density of states (16 atoms, 264 k-points, 1,440-point k-mesh for the density of states, spin-polarised): 2.6 min on 16 vCPUs (Intel Xeon)."]}}